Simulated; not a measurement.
{"formula": "CaLa4Ru2", "space_group": "P2_1/m", "property": "orbital make-up of the electronic states", "method": {"name": "r²SCAN, with Löwdin's projections of the states", "program": "our DFT code", "known_error": "In our tests on 61 crystals, our DFT code and VASP agreed within 0.05 eV on a centre and 1 point on a share nine times in ten, but another choice of orbitals often changes a share by 10 to 60% of itself, and typically moves a centre by 0.1 eV, or by 0.3 for an early metal's d and 0.7 for a metal's p."}, "notes": ["Our DFT code projects the states on free atoms' orbitals, made orthogonal by Löwdin's method, and our own script averages over energy, so counts and shares are approximate.", "A shell's centre is the mean energy of the middle 80% of its filled states, over all its element's atoms, and its marks are the means around their 10% and 90% points. Its count includes its share of the bonds, so a formally empty shell has one too.", "Energies are from the Fermi level, and states are counted down to −12 eV, or −17 for La 5d. A shell may have gaps between its marks, so its centre is a mean and needn't be a level. Weight in a distant band can pull a mark far out, and the centre too.", "Densities of states are of both spins, and are converged to about 5%, except beside narrow peaks and in dips. Those at the Fermi level are averaged over about 0.1 eV, so beside a steep edge they take in its tail.", "The rest of the states lies in shells that aren't named, such as most elements' outer s, or in no orbital, as between the atoms. Most metals' empty p shells aren't projected on, so their neighbours' counts and shares take in part of that weight.", "The empty d shell of Ca is projected on for the shares, and not for the counts.", "The d shells of Ca and La are wide enough to take in part of the neighbours' states, so their weight in the filled states and at the Fermi level can be too high.", "The f shell of La is empty in the free atom, so its count is mixed in from other states, and its weight in the filled states and at the Fermi level depends much on the projection."], "caution": "The crystal's structure or ground state is in some doubt; see the notes after the results.", "structure": {"cell": {"a": 7.515, "b": 7.023, "c": 9.016, "beta": 110.54}, "sites": [["Ca", "2e", 0.2298, 0.25, 0.2091], ["La", "2e", -0.0066, 0.25, 0.7728], ["La", "2e", 0.6699, 0.25, -0.0059], ["La", "4f", 0.2851, -0.0005, 0.5838], ["Ru", "2e", 0.6469, 0.25, 0.7108], ["Ru", "2e", 0.9244, 0.25, 0.3678]], "relaxed_in": "r²SCAN", "starting_structure": "a calculated one from the Alexandria database"}, "values": {"filled_shells": {"La 5d": {"electrons_per_atom": 2.2, "centre_eV": -1.83, "lower_mark_eV": -3.0, "upper_mark_eV": -0.3}, "La 4f": {"electrons_per_atom": 0.2, "centre_eV": -1.94, "lower_mark_eV": -2.9, "upper_mark_eV": -0.5}, "Ru 4d": {"electrons_per_atom": 7.4, "centre_eV": -2.31, "lower_mark_eV": -3.0, "upper_mark_eV": -1.4}}, "states_at_the_fermi_level_per_eV_per_atom": 0.64, "mean_states_per_eV_per_atom_in_ranges_from_the_fermi_level": {"−1.5 to 0 eV": 0.71, "−0.3 to 0 eV": 0.61, "0 to 0.3 eV": 1.01, "0 to 1.5 eV": 1.25}, "shares_at_the_fermi_level_percent": {"La 5d": 57, "Ru 4d": 13, "Ca 3d": 7, "La 4f": 5, "the rest": 18}, "states_at_the_fermi_level_per_eV_per_atom_of_its_element": {"Ca 3d": 0.32, "La 5d": 0.64, "La 4f": 0.053, "Ru 4d": 0.3}}, "ground_state": {"method": "r²SCAN", "program": "our DFT code", "energy_above_hull_meV_per_atom": 78, "magnetic_order": "ferromagnetic", "kind_of_order_is_decided_in_this_method": false}, "notes_on_the_results": {"notes": ["Within 1.5 eV of the Fermi level the density of states, per eV and atom and averaged over about 0.1 eV, is highest (1.56) at +1.25 eV. Within 1.5 eV of the Fermi level it is lowest (0.58) at −1.00 eV.", "The remaining notes are on the crystal's structure and ground state.", "The magnetic order is undecided, since a rougher run with opposed spins, which are slight within the atomic spheres, ended near or below parallel spins and wasn't followed up. DFT often gives a metal weak moments that the real one lacks, so this one's may not be real."]}, "run_times": {"this_property": ["Our DFT code, r²SCAN single point with density of states, 2 runs (14 atoms, 5×5×5 k-mesh, 800-point k-mesh for the density of states, spin-polarised): 3.5 to 5.5 min each on 16 vCPUs.", "Of these, the runs added for the analysis of the shells (methods run: r²SCAN) used 56 vCPU-minutes.", "Of these, the runs added for the analysis of the Fermi level (methods run: r²SCAN) used 88 vCPU-minutes.", "A calculation may also rest on runs that weren't added for it."]}}